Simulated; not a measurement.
{"formula": "Sn3MoF9", "space_group": "Cc", "property": "effective masses", "method": {"name": "r²SCAN+U without spin–orbit coupling or phonons, as the bare bands' conductivity masses, averaged over each edge's carriers at 300 K", "program": "The DFT code and BoltzTraP2 26.3.1"}, "notes": ["A carrier's mass is the harmonic mean over directions.", "The distance to the next band is the least at one k-point, among the states within 0.1 eV of the edge.", "A density-of-states mass is that of one band with both spins which would hold as many carriers.", "Spin–orbit coupling on its heavy atoms can change the masses markedly.", "The moments are held in their order, which a real crystal may have lost at 300 K. Another order, even of nearly the same energy, can halve or double a heavy mass.", "These masses can depend strongly on the U, and with the same U two codes differed by a quarter in one of our tests. Real carriers in such a crystal may hop as small polarons, which are left out.", "Coordinates of k are in the reciprocal axes of the conventional cell.", "The remaining notes are on the crystal's structure and ground state.", "The gap in r²SCAN+U may be too narrow, but a U on Mo or W can also open a gap in a crystal that is really a metal.", "r²SCAN+U can choose the wrong magnetic order, or give one to a crystal that really has none."], "caution": "Some of these results are doubtful; see the notes after them.", "values": {"electron_mass_mₑ": 1.5, "electron_masses_by_direction_mₑ": {"along b": 0.64, "at 3° from c": 2.8, "at 3° from the normal to the bc plane": 25}, "electron_density_of_states_mass_mₑ": 2.8, "effective_density_of_conduction_states_at_300_K_per_cm3": 1.2e+20, "conduction_bottom_at": "zone-boundary point k = (1, 0, 0)", "distance_to_the_next_conduction_band_of_its_spin_eV": 0.0, "distance_to_the_conduction_bottom_of_the_other_spin_eV": 0.0, "hole_mass_mₑ": 10, "hole_masses_by_direction_mₑ": {"at 7° from the normal to the bc plane": 6.2, "at 7° from c": 12, "along b": 19}, "hole_density_of_states_mass_mₑ": 6.8, "effective_density_of_valence_states_at_300_K_per_cm3": 4.5e+20, "valence_top_at": "zone-boundary point k = (0.5, 0.5, 0)", "distance_to_the_next_valence_band_of_its_spin_eV": 0.0, "distance_to_the_valence_top_of_the_other_spin_eV": 0.62}, "structure": {"cell": {"a": 11.619, "b": 7.524, "c": 12.498, "beta": 108.96}, "sites": [["Sn", "4a", 0, 0.2072, 0], ["Sn", "4a", 0.132, 0.1318, 0.3252], ["Sn", "4a", 0.4921, 0.1912, 1.0405], ["Mo", "4a", 0.3102, 0.5482, 0.678], ["F", "4a", 0.0386, 0.2693, 0.1743], ["F", "4a", 0.2006, 0.2767, 0.0618], ["F", "4a", 0.0737, 0.0518, 0.5492], ["F", "4a", 0.1605, 0.379, 0.6569], ["F", "4a", 0.2696, 0.3208, 0.3062], ["F", "4a", 0.3558, 0.4286, 0.548], ["F", "4a", 0.4617, 0.2962, 0.1964], ["F", "4a", 0.6008, 0.1644, 0.9224], ["F", "4a", 0.4302, 0.3994, 0.8066]], "relaxed_in": "r²SCAN+U (U = 2.7 eV on Mo)", "starting_structure": "a calculated one from the Alexandria database"}, "ground_state": {"method": "r²SCAN+U", "program": "dft", "energy_above_hull_meV_per_atom": 38, "magnetic_order": "ferromagnetic", "kind_of_order_is_decided_in_this_method": false}, "notes_on_the_results": {"notes": ["HSE06 puts the conduction bottom at Γ, so the electrons' masses may differ from these.", "HSE06 puts the valence top at Γ, so the holes' masses may differ from these.", "The remaining notes are on the crystal's structure and ground state.", "The crystal's relaxation moved far from the starting structure.", "The magnetic order is undecided, since the lowest states are too close to rank with confidence."], "on_the_method": {"known_error": "We have no test on magnets or on bands as narrow as its holes', whose masses depend strongly on the functional and the U, and whose real carriers often hop as small polarons."}}, "run_times": {"this_property": ["r²SCAN+U single point with band energies, 5 runs (26 atoms, 96 k-points, spin-polarised): from 74 s (bands at 34 k-points) to 5.3 min (bands at 320 k-points) on 16 vCPUs (AMD EPYC), summing to 20 min.", "BoltzTraP2, band interpolation and Boltzmann transport (26 atoms, 10 bands, 501 irreducible k-points): 6 s on 4 vCPUs (Intel Xeon).", "Together these used 5.2 vCPU-hours."]}}